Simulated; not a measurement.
{"fragment": "N(CH3)2", "formula": "C2H6N", "covered_by": "Si*, 16 in the cell, or 11.8 a nm²", "face": "Mo₃Si(110)", "about": "Part of a network of reactions for the thermal atomic layer deposition of Mo3Si on itself. The slab was cut from the crystal at rev-vdW-DF2's lattice (a = 4.891 Å), and is 6.7 Å thick, with its lowest 44% of atoms held and Si outermost. In rev-vdW-DF2 it had the lowest surface energy of 15 endings of 5 low-index faces that aren't polar, each in its smallest cell, at chemical potentials midway between those of the film's equilibria with its two neighbouring solids. In rev-vdW-DF2's tests of this slab with Cl, CO and an adatom, a finer k-mesh than the energies' moved an energy of adsorption by up to 0.008 eV (0.5%), a wider cell (where the site was the same) by 0.005 eV (0.3%), and more held layers by 0.05 eV (3.1%), where the percentages are of those energies' mean size.", "method": "Plane-wave PAW DFT in our DFT code. rev-vdW-DF2 made the structures and vibrations, from starts that learned potentials proposed, and r²SCAN+rVV10, optB88-vdW and RPBE are single points on those structures. optB88-vdW is close kin to rev-vdW-DF2, so their agreement shows little. RPBE has no dispersion, so it binds large fragments too weakly, to the slab and to each other. A star marks what is adsorbed. Energies are electronic, with no zero-point energy unless they say so. PET-MAD ran with D3 dispersion. The slab is Mo48Si24, with its lowest 32 atoms held, in a cell of 1.35 nm² by 25 Å, with a dipole correction. Its k-mesh is 2×2 shifted for structures and 3×3 shifted for energies, which are extrapolated from a Gaussian smearing of 0.2 eV. Each energy had a search for lower electronic states. rev-vdW-DF2's also tested for a magnet, and the other methods have spin only where it found one. In a bond or a structure the slab's atoms are marked (s) and the layer's (l), and z is from the slab's highest atom under the layer alone. Atoms count as bonded within 1.22 times the sum of their covalent radii plus 0.1 Å, and hollows of different stacking aren't told apart. Wavenumbers are with the slab held still, so by the reduced mass the stretch of a bond to one of its atoms is too low, by up to about half where that atom is much the lighter. The layer is held still too, so the stretch of a heavy atom's bond to one of its light atoms can be several times too low. The layer serves as the surface. Its atoms stay near their places in the lowest arrangement found in which all touch the slab, and none of the slab's moves by over about 1.8 Å. Each energy is taken against that layer alone. Whatever the equation names is added to the whole layer. Whether such a layer would form, or last at a process's temperature, isn't tested here.", "the_layer_alone_in_rev-vdW-DF2": {"copies_by_their_bonds": {"Si to 2 Mo and 2 Si": 10, "Si to 3 Mo and 2 Si": 4, "Si to 1 Mo and 1 Si": 2}, "contacts_of_bonding_length_between_copies": {"Si–Si": 18}}, "known_errors": ["Against 9 binding energies of H, O and small molecules on Ru, Rh and Ir, derived from measurements, the mean absolute error was 0.33 eV (29% of the mean size) in rev-vdW-DF2, 0.49 (43%) in r²SCAN+rVV10, 0.33 (29%) in optB88-vdW and 0.29 (25%) in RPBE. In rev-vdW-DF2, all of them were too strong. RPBE's error is mostly that of NH₃ and two alkanes, which it binds too weakly or not at all. In rev-vdW-DF2, 7 differences between them of over 0.2 eV (0.61 on average) were 25% off, and 100% had the right sign. So rev-vdW-DF2 missed our pass mark (0.2 eV and 25%, with differences under 50% off and 85% right in sign). Trends between faces are barely tested. No measured case had a halogen, a precursor or a large ligand, or was on Mo or a compound.", "That check is of clean faces. Among spectators only two values were checked, water's binding among O on Ru and CO's barrier to burning among O on Rh (with 0.44 of a layer, against the measured 0.5), and the mean absolute error was 0.18 eV (20% of the mean size) in rev-vdW-DF2, 0.33 (37%) in r²SCAN+rVV10, 0.18 (21%) in optB88-vdW and 0.27 (30%) in RPBE. These are too few for a pass.", "A lower arrangement may exist. A fragment that is no step's reactant has seldom had such a start.", "Of 161 random states and tops on covered faces, a search twice as long from another seed found one lower by over 0.1 eV for 29 (18%), by 1.12 eV at most, and only a higher one for 25. It found one for 1 of the 2 that had none.", "In 14 random cases with no spin in the narrower cells, VASP's r²SCAN+rVV10 gave the saddles' heights over their two ends within 0.008 eV of this program's on average (1.0% of their mean size), and 0.04 eV at worst."], "search": "The learned potential PET-MAD relaxed 112 starts, and then 64 changes to the lowest. Another learned potential relaxed the lowest again, with more starts. DFT relaxed 4 of the proposed structures.", "reaction": "2 CH4(g) + NH3(g) → N(CH3)2* + 2.5 H2(g)", "its_energy_eV": {"covered": {"rev-vdW-DF2": 0.81, "r²SCAN+rVV10": 0.94, "optB88-vdW": 0.82, "RPBE": 1.66, "range": "0.85 eV, 80% of their mean size (0.13 eV without RPBE)", "signs": "agree"}, "clean": {"rev-vdW-DF2": 0.97, "r²SCAN+rVV10": 1.2, "optB88-vdW": 0.92, "RPBE": 2.16}}, "rise_from_the_clean_face_eV": {"rev-vdW-DF2": -0.16, "r²SCAN+rVV10": -0.26, "optB88-vdW": -0.1, "RPBE": -0.49, "range": "0.39 eV, 154% of their mean size (0.16 eV without RPBE)", "signs": "agree"}, "in_rev-vdW-DF2": {"bonded": "N to 1 Si", "bonded_on_the_clean_face": "N to 1 Mo and 1 Si", "bonds_to_the_slab_Å": {"N5–Si(l)": [1.72]}, "own_bonds_Å": {"C1–H2": 1.1, "C1–H3": 1.1, "C1–H4": 1.1, "C1–N5": 1.46, "N5–C6": 1.46, "C6–H7": 1.1, "C6–H8": 1.1, "C6–H9": 1.1}, "bader_charge_e": -0.71, "bader_charges_e": {"C1": 0.34, "H2": 0.01, "H3": 0.01, "H4": 0.01, "N5": -1.45, "C6": 0.35, "H7": 0.02, "H8": 0.0, "H9": 0.01}, "work_function_eV": {"the_layer_alone": 4.67, "with_it": 4.21}, "structure_Å": "C1 0.00 0.00 4.41; H2 0.68 -0.08 5.28; H3 -0.92 0.52 4.74; H4 0.49 0.62 3.65; N5 -0.32 -1.32 3.89; C6 -0.92 -2.20 4.88; H7 -1.13 -3.19 4.44; H8 -0.25 -2.34 5.75; H9 -1.87 -1.78 5.25; Si(l) -0.01 -1.81 2.27"}, "doubts": ["Some of these results are doubtful; see the notes after them."], "notes_on_the_results": {"doubts": ["N(CH3)2* moves distant atoms of the slab or the layer by up to 0.57 Å, so its energy may include a change of the face itself."]}, "run_times": ["a search for a fragment's layers with the learned potential PET-MAD (104 atoms): 2,033 s on 16 vCPUs (AMD EPYC).", "anneals by molecular dynamics, and relaxations with a learned potential, and not DFT (88 atoms): 132 s on one shared H100.", "relaxations with a learned potential, and not DFT, 2 runs (88 to 97 atoms): 1 to 18 s each on one shared H100.", "rev-vdW-DF2 relaxation of a slab in our DFT code, 9 runs (88 to 97 atoms): 58 to 462 s each on 16 vCPUs (AMD EPYC, Intel Xeon).", "rev-vdW-DF2 single point on a slab in our DFT code, with a search for lower electronic states, 4 runs (88 to 97 atoms): 18 to 418 s each on 16 vCPUs (AMD EPYC).", "a search for a fragment's poses with the learned potential PET-MAD (97 atoms): 687 s on 16 vCPUs (AMD EPYC).", "r²SCAN+rVV10 single point on a slab in our DFT code, with a search for lower electronic states, 2 runs (88 to 97 atoms): 165 to 188 s each on 16 vCPUs (AMD EPYC).", "optB88-vdW single point on a slab in our DFT code, with a search for lower electronic states, 2 runs (88 to 97 atoms): 59 to 116 s each on 16 vCPUs (AMD EPYC, Intel Xeon).", "RPBE single point on a slab in our DFT code, with a search for lower electronic states, 2 runs (88 to 97 atoms): 46 to 85 s each on 16 vCPUs (AMD EPYC, Intel Xeon).", "rev-vdW-DF2 force constants of an adsorbate by finite differences in our DFT code, 2 runs (97 atoms): 699 to 1,148 s each on 16 vCPUs (Intel Xeon)."]}